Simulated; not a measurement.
{"formula": "Mg2HgZnSe4", "space_group": "I-42m", "property": "second-order optical susceptibility", "method": {"name": "r²SCAN perturbation theory to third order, for the electrons at low frequency with the ions held, on the structure from r²SCAN+rVV10", "program": "The DFT code, with our own scripts for the figures over directions", "known_error": "In our tests on 17 crystals with gaps over 1.5 eV in r²SCAN, a main entry was typically 15% from the one measured with infrared light and at worst 3 times it, in NaNO₂, and small entries were far rougher."}, "notes": ["The response has local fields but no excitons, and keeps r²SCAN's own gap, which is about 1.7 eV on its k-mesh, though a mesh can miss the band edges.", "d is half of χ⁽²⁾, in Voigt's notation with x, y and z along a, b and c. Symmetry, and Kleinman's at low frequency, gives the entries that aren't listed, and all change sign in the inverted crystal.", "A powder's d is Kurtz and Perry's root mean square over orientations, which ignores phase matching. The largest d is a size, without its sign.", "A direction in square brackets is a lattice vector's.", "The tests that give the known error had no compound of Hg.", "The values leave out spin–orbit coupling.", "The remaining notes are on the crystal's structure and ground state.", "The gap in r²SCAN+rVV10 is typically 20 to 30% too narrow, by our tests.", "With spin–orbit coupling a gap in r²SCAN+rVV10 is usually too narrow, so it needn't be nearer the real one than the gap without."], "structure": {"cell": {"a": 5.936, "c": 11.681}, "sites": [["Mg", "4d", 0, 0.5, 0.25], ["Hg", "2a", 0, 0, 0], ["Zn", "2b", 0, 0, 0.5], ["Se", "8i", 0.2338, 0.2338, 0.3747]], "relaxed_in": "r²SCAN+rVV10", "starting_structure": "a calculated one from the Alexandria database"}, "values": {"powder_d_pm_per_V": 18.1, "largest_d_with_pump_and_harmonic_polarised_alike_pm_per_V": 24.7, "light_polarised_for_that_d": "along [221]", "d_pm_per_V": {"d14": -21.4}, "refractive_indices_for_light_polarised": {"across c": 2.465, "along c": 2.375}, "miller_ratio_pm_per_V": 0.151}, "ground_state": {"method": "r²SCAN+rVV10", "program": "dft", "energy_above_hull_meV_per_atom": 29, "magnetic_order": "none"}, "notes_on_the_results": {"notes": ["Miller's ratio is the powder's d over the cube of the mean linear susceptibility. The run bounds its own numerical error at 0.01 pm/V in an entry of d."]}, "run_times": {"this_property": ["r²SCAN DFPT Raman tensors and χ⁽²⁾ with their ground state (8 atoms, 4×4×4 k-mesh, 9×9×9 k-mesh for the density and further k-points of its own for the field's response): 6.8 min on 16 vCPUs (AMD EPYC)."]}}